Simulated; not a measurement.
{"material": "Two layers of PtS₂, antiparallel, at −2% biaxial strain", "series": ["Two layers of PtS₂, antiparallel: the biaxial strain changes"], "method": "Plane-wave PAW DFT in VASP, with static nuclei and a dipole correction, for a free-standing stack. It's relaxed in r²SCAN+rVV10 at 400 eV and 12×12 k-points, and again in each of rev-vdW-DF2, optB86b-vdW and LDA, on that method's own lattice. The lattice is the lone layer's, with the stated strain (positive is tensile). HSE06-D3(BJ) gives single points on the r²SCAN+rVV10 structures, at 350 eV and 9×9 k-points. Levels are generalised Kohn–Sham ones, on the mesh and the lines of symmetry, or for HSE06 on its mesh and at the main method's edges and valleys. Spin–orbit coupling is left out unless it's named, and starts with spin were tried in r²SCAN+rVV10. Each layer's type of structure is assumed, and it may never have been made in that form. The whole upper layer is shifted along the cell's long diagonal, and at each shift only its mean place in the plane is held. Each stacking keeps its symmetry, which in the hollows is threefold. Barriers and stresses are read from a Fourier series through those energies and slopes. Real bilayers switch by moving their walls, so the barrier gives no coercive field. The FFT grids are set by hand, so that compared runs share them, and VASP warns wherever one is under its accurate size.", "definitions": "In the eclipsed stacking the facing anions lie over each other, and the hollow ones are a third and two thirds of the cell's long diagonal from it. A stacking's letters are its planes' sites from the bottom, with capitals for the anions and a space between layers. Two layers are parallel if the sites run the same way from the first plane of each to its second. The binding energy is against the layers alone on the same lattice, per area of one interface, and a spacing is between the facing planes of atoms. The potential's step is the electrostatic potential in the vacuum above less that below, and so is positive where the dipole points up. An electron's vacuum level is that much higher below than above. The polarisation is the dipole per area, which is ε₀ times the step. The moved electrons are those that cross the middle of a gap as the layers are put together.", "known_errors": ["Against measurements, r²SCAN+rVV10's mean absolute error, as a share of their mean, is 16% for the steps of BN's and four dichalcogenides' parallel stacks of 2 to 6 layers (chiefly Wang et al., arXiv:2108.07659, and Cao et al., arXiv:2407.20303; 14 values, mostly too low; 18% in changes between like cases, with 13 of 16 the right way; mark met); 2.8% for a BN bilayer's steps up to 1.7 GPa (arXiv:2609.30491; 5 values, mostly too high; 13% in changes between like cases, with 10 of 10 the right way; mark met); 6% for the splittings at K between the layers of WSe₂ (2 values; 36% in changes between like cases, with 1 of 1 the right way; mark met); 7% for bilayers' shear modes (10 values, mostly too low; 29% in changes between like cases, with 4 of 4 the right way; mark met); 6% for their breathing modes (7 values, mostly too low; 48% in changes between like cases, with 5 of 5 the right way; mark met); 51% for a shear wall's width in WS₂ (Weston et al., arXiv:1911.12664, who don't define it; 1 value, too high; mark missed); 0.3% for hexagonal layers' lattice constants, against their bulk crystals' (11 values, mostly too high; 2.2% in changes between like cases, with 53 of 53 the right way; mark met); 1.6% for the distances between layers' middles, against their bulk crystals' (13 values, mostly too high; 3.4% in changes between like cases, with 67 of 67 the right way; mark met). The marks are our own, and were set beforehand.", "Barriers and binding energies weren't checked against measurements. In an early sample of these bilayers, the bridge's energy differs from the RPA's by 6% (40 cases, and 30% at worst) in r²SCAN+rVV10, and by 77% (40 cases, mostly above, and 124% at worst) in HSE06-D3(BJ). Neither the RPA nor HSE06-D3(BJ) has its own spacings, on which that energy depends steeply.", "The LDA has no long-range dispersion. Its binding energies in an early sample of bilayers differ from r²SCAN+rVV10's by 34% (144 cases, mostly below, and 50% at worst).", "In an early sample, Quantum ESPRESSO differs from VASP by 7% (47 cases, mostly below, and at worst −9.9 against +1.9 mV) in the step, and 11% (56 cases, mostly below, and 18% at worst) in the bridge's energy. Each such percentage is the sum of the differences' sizes over the sum of the values'. A later case can differ by more than the sample's worst.", "A Janus layer's own step differs between the codes through Quantum ESPRESSO's potentials, which were made for PBE. In one MoSSe layer its step is 11% under VASP's with PseudoDojo's and 5% over with SG15's, while harder potentials move VASP's by under 2%.", "Band edges and gaps weren't checked against measurements. These methods' gaps, HSE06's included, are usually under a free layer's quasiparticle gap."], "layers_from_the_bottom": [{"layer": "PtS₂", "structure": "octahedral (T)", "r²SCAN+rVV10": {"own_lattice_constant_A": 3.527, "strain_percent": -2.0, "size_of_its_own_step_V": 0.0}}], "symmetry": "The two hollow stackings are each other's mirror images, with the same energy and opposite dipoles. So only the first is listed, and the bridge and the eclipsed stacking have no vertical dipole.", "lattice_constant_A": {"r²SCAN+rVV10": 3.457, "rev-vdW-DF2": 3.476, "optB86b-vdW": 3.473, "LDA": 3.448}, "binding_energy_in_the_lower_hollow_meV_per_A2": {"r²SCAN+rVV10": 19.38, "LDA": 13.6}, "stackings": {"first hollow": {"sites": "AbC AcB", "spacing_A": {"r²SCAN+rVV10": 2.986, "rev-vdW-DF2": 2.858, "optB86b-vdW": 2.871, "LDA": 2.691}, "potential's_step_mV": {"r²SCAN+rVV10": 88.0, "rev-vdW-DF2": 100.2, "optB86b-vdW": 97.3, "LDA": 137.6, "HSE06-D3(BJ)": 83.4}, "upward_force_left_on_the_upper_layer_eV_per_A_per_cell": {"HSE06-D3(BJ)": -0.122}, "electrons_moved_up_1e12_per_cm2": {"r²SCAN+rVV10": [-2.83]}, "rise_of_the_mean_potential_at_the_atoms_between_the_layers_mV": {"r²SCAN+rVV10": 82.1, "rev-vdW-DF2": 92.5, "rev-vdW-DF2 with spin–orbit coupling": 95.0, "optB86b-vdW": 89.9, "LDA": 127.8, "HSE06": 78.3}, "shear_mode_of_rigid_layers_per_cm": {"r²SCAN+rVV10": 18.1, "rev-vdW-DF2": 19.5, "optB86b-vdW": 19.3, "LDA": 22.3}, "breathing_mode_of_rigid_layers_per_cm": {"r²SCAN+rVV10": 27.9, "rev-vdW-DF2": 29.0, "optB86b-vdW": 28.7, "LDA": 31.4}, "gap_eV": {"r²SCAN+rVV10": 1.425, "rev-vdW-DF2": 1.128, "rev-vdW-DF2 with spin–orbit coupling": 1.076, "optB86b-vdW": 1.153, "LDA": 0.969, "HSE06": 2.062}, "valence_and_conduction_edges_against_the_vacuum_above_eV": {"r²SCAN+rVV10": [-6.139, -4.714], "rev-vdW-DF2": [-5.985, -4.857], "rev-vdW-DF2 with spin–orbit coupling": [-5.951, -4.875], "optB86b-vdW": [-5.953, -4.8], "LDA": [-5.808, -4.839], "HSE06": [-6.48, -4.417]}, "their_places": {"r²SCAN+rVV10": ["0.26 of the way from Γ to K, with 55% and 45% on the layers from the bottom", "0.71 of the way from Γ to K, with 26% and 74% on the layers from the bottom"], "rev-vdW-DF2 with spin–orbit coupling": ["0.29 of the way from Γ to K, with 57% and 43% on the layers from the bottom", "0.71 of the way from Γ to K, with 30% and 70% on the layers from the bottom"], "HSE06": ["0.26 of the way from Γ to K, with 54% and 46% on the layers from the bottom", "0.71 of the way from Γ to K, with 29% and 71% on the layers from the bottom"]}}, "bridge": {"sites": "midway between the hollows", "energy_over_the_first_hollow_meV_per_cell": {"r²SCAN+rVV10": 19.35, "LDA": 27.3, "HSE06-D3(BJ)": 33.01}, "spacing_A": {"r²SCAN+rVV10": 3.12, "LDA": 2.859}, "upward_force_left_on_the_upper_layer_eV_per_A_per_cell": {"HSE06-D3(BJ)": -0.114}}, "eclipsed": {"sites": "AbC CbA", "energy_over_the_first_hollow_meV_per_cell": {"r²SCAN+rVV10": 85.41, "optB86b-vdW": 93.64, "LDA": 97.27, "HSE06-D3(BJ)": 152.67}, "spacing_A": {"r²SCAN+rVV10": 3.749, "rev-vdW-DF2": 3.665, "optB86b-vdW": 3.661, "LDA": 3.66}, "upward_force_left_on_the_upper_layer_eV_per_A_per_cell": {"HSE06-D3(BJ)": -0.092}}}, "sliding_between_the_hollows": {"change_in_the_step_from_the_first_to_the_second_mV": {"r²SCAN+rVV10": -176.0, "rev-vdW-DF2": -200.4, "optB86b-vdW": -194.7, "LDA": -275.2, "HSE06-D3(BJ)": -166.8}, "half_the_change_in_polarisation_pC_per_m": {"r²SCAN+rVV10": 0.779, "rev-vdW-DF2": 0.887, "optB86b-vdW": 0.862, "LDA": 1.218, "HSE06-D3(BJ)": 0.739}, "methods_agree_on_that_change's_sign": "yes", "barrier_from_the_lower_hollow_meV_per_cell": {"r²SCAN+rVV10": 19.35, "LDA": 27.3}, "barrier_from_the_lower_hollow_meV_per_A2": {"r²SCAN+rVV10": 1.87, "LDA": 2.651}, "largest_shear_stress_out_of_the_lower_hollow_MPa": {"r²SCAN+rVV10": 475.0, "optB86b-vdW": 529.0, "LDA": 687.0}}, "lone_wall_between_opposite_domains": {"model": "These are worked out from each method's sliding curve and the layer's stiffness, by the continuum Frenkel–Kontorova model of two flat sheets that share the strain, and not from a cell with a wall in it. A shear wall runs along the slip, and a tensile one across it. The width is the slip over its steepest gradient.", "layer's_C11_and_C12_N_per_m": {"r²SCAN+rVV10": [100.9, 31.7], "rev-vdW-DF2": [89.7, 29.0], "optB86b-vdW": [90.0, 29.3], "LDA": [92.2, 30.0]}, "shear_wall's_energy_eV_per_nm": {"r²SCAN+rVV10": 0.852, "rev-vdW-DF2": 0.858, "optB86b-vdW": 0.847, "LDA": 0.964}, "shear_wall's_width_nm": {"r²SCAN+rVV10": 3.39, "rev-vdW-DF2": 2.99, "optB86b-vdW": 3.03, "LDA": 2.69}, "tensile_wall's_energy_eV_per_nm": {"r²SCAN+rVV10": 1.455, "rev-vdW-DF2": 1.474, "optB86b-vdW": 1.459, "LDA": 1.66}, "tensile_wall's_width_nm": {"r²SCAN+rVV10": 5.79, "rev-vdW-DF2": 5.15, "optB86b-vdW": 5.21, "LDA": 4.64}}, "r²SCAN+rVV10_along_the_long_diagonal": {"shift_from_the_eclipsed_stacking_A": [0.0, 0.998, 1.996, 2.495, 2.994], "energy_meV_per_cell": [85.41, 56.8, 0.0, 11.21, 19.35], "spacing_A": [3.749, 3.443, 2.986, 3.068, 3.12], "potential's_step_mV": [0.0, 12.6, 88.0, 55.3, 0.0]}, "r²SCAN+rVV10_structure_in_the_first_hollow": {"cell_A": [[2.9936, -1.7284, 0.0], [2.9936, 1.7284, 0.0], [0.0, 0.0, 23.0]], "fractional_positions": {"S": "0.0000 0.0000 0.3232; 0.6667 0.6667 0.4350; 0.0000 0.0000 0.5649; 0.3333 0.3333 0.6768", "Pt": "0.3333 0.3333 0.3793; 0.6667 0.6667 0.6208"}}, "run_times": ["r²SCAN+rVV10 relaxation in VASP, 8 runs (3 to 6 atoms): 62 to 285 s each on 8 vCPUs (AMD EPYC, Intel Xeon).", "r²SCAN+rVV10 relaxation in VASP, 4 runs (6 atoms): 164 to 315 s each on 16 vCPUs (AMD EPYC).", "r²SCAN+rVV10 single point and bands in VASP (6 atoms): 202 s on 16 vCPUs (AMD EPYC).", "r²SCAN+rVV10 single points in VASP (6 atoms): 398 s on 8 vCPUs (AMD EPYC).", "rev-vdW-DF2 relaxation in VASP, 10 runs (3 to 6 atoms): 28 to 286 s each on 8 vCPUs (AMD EPYC, Intel Xeon).", "rev-vdW-DF2 single point and bands in VASP (6 atoms): 72 s on 8 vCPUs (AMD EPYC).", "rev-vdW-DF2 single point and bands with spin–orbit coupling in VASP (6 atoms): 267 s on 16 vCPUs (AMD EPYC).", "rev-vdW-DF2 single points in VASP (6 atoms): 167 s on 8 vCPUs (Intel Xeon).", "optB86b-vdW relaxation in VASP, 10 runs (3 to 6 atoms): 34 to 311 s each on 8 vCPUs (AMD EPYC, Intel Xeon).", "optB86b-vdW single point and bands in VASP (6 atoms): 57 s on 8 vCPUs (Intel Xeon).", "optB86b-vdW single points in VASP (6 atoms): 233 s on 8 vCPUs (AMD EPYC).", "LDA relaxation in VASP, 10 runs (3 to 6 atoms): 17 to 290 s each on 8 vCPUs (AMD EPYC, Intel Xeon).", "LDA single point and bands in VASP (6 atoms): 146 s on 8 vCPUs (AMD EPYC).", "LDA single points in VASP (6 atoms): 195 s on 8 vCPUs (AMD EPYC).", "HSE06-D3(BJ) single point in VASP, 3 runs (6 atoms): 374 to 1,039 s each on 32 vCPUs (AMD EPYC).", "r²SCAN+rVV10 single points with spin in VASP (6 atoms): 433 s on 8 vCPUs (AMD EPYC).", "r²SCAN+rVV10 single points of the layers, together and alone, in VASP (6 atoms): 223 s on 8 vCPUs (Intel Xeon)."]}